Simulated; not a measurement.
{"formula": "BaEr2CuO5", "space_group": "Pnma", "property": "magnetic order and moments", "units": {"net spin moment": "μB per formula unit", "spin moment of Cu": "μB"}, "notes": ["An atom's calculated moment is the spin within a sphere whose radius is about 0.4 of its shortest bond. That isn't what is measured: in an ionic crystal it leaves out part of the ion's spin, a tenth in one test. So no difference from a measured moment is worked out.", "The measured volume is a single paper's, mostly at room temperature, and other papers' can differ from it by 1 or 2%.", "A ground state's magnetic order is among collinear orders.", "A ground state's net spin moment is of the spins alone.", "A ground state's spin moment of Cu is of the spin within an atomic sphere.", "A hybrid's magnetic order is among a few collinear orders from r²SCAN's search.", "The starting structure is a measured one from the Crystallography Open Database, with 36 atoms in the primitive cell.", "Our PAW files hold the 4f electrons of Er in the core, as those of a trivalent ion, so its 4f moments and levels are left out unless a method treats that shell by name.", "The ground states with a U are in r²SCAN+U (U = 3 eV on Cu).", "Each ground state has the lowest of a few collinear magnetic orders, which needn't be the real crystal's.", "A method without structure_from relaxed the crystal itself. Its time sums all of its runs on this crystal, with any search of magnetic orders. A method with structure_from starts from that ground state, whose runs its time leaves out, and so does one with relaxed_again_from, which then relaxes the crystal by its own method. Runs on elements and free atoms, which many crystals share, are mostly left out too. Machines differ, so like runs' times can differ severalfold. K-points are counted before symmetry."], "calculated": {"the local density approximation": [{"method": "LDA", "program": "dft", "qualified_as": {"net spin moment": "in its own antiferromagnetic order"}, "values": {"magnetic order": "antiferromagnetic", "net spin moment": 0.0, "spin moment of Cu": 0.51}, "volume_above_measured_percent": -5.7, "vCPU_hours": 9.7, "longest_run": "LDA single point with band energies (72 atoms, 54 k-points, bands at 80 k-points, spin-polarised): 8.9 min on 16 vCPUs (Intel Xeon)"}], "GGAs": [{"method": "BLYP", "program": "dft", "qualified_as": {"net spin moment": "in its own antiferromagnetic order"}, "values": {"magnetic order": "antiferromagnetic", "net spin moment": 0.0, "spin moment of Cu": 0.53}, "volume_above_measured_percent": 6.5, "vCPU_hours": 12, "longest_run": "BLYP single point with band energies (72 atoms, 45 k-points, bands at 48 k-points, spin-polarised): 13 min on 16 vCPUs (AMD EPYC)"}, {"method": "PBE", "program": "dft", "qualified_as": {"net spin moment": "in its own antiferromagnetic order"}, "values": {"magnetic order": "antiferromagnetic", "net spin moment": 0.0, "spin moment of Cu": 0.54}, "volume_above_measured_percent": 2.2, "vCPU_hours": 9.6, "longest_run": "PBE single point with band energies (72 atoms, 48 k-points, bands at 47 k-points, spin-polarised): 7.4 min on 16 vCPUs (AMD EPYC)"}, {"method": "PBEsol", "program": "dft", "qualified_as": {"net spin moment": "in its own antiferromagnetic order"}, "values": {"magnetic order": "antiferromagnetic", "net spin moment": 0.0, "spin moment of Cu": 0.53}, "volume_above_measured_percent": -2.5, "vCPU_hours": 10, "longest_run": "PBEsol relaxation (36 atoms, 80 k-points, spin-polarised, 7 steps): 8.4 min on 16 vCPUs (Intel Xeon)"}, {"method": "revPBE", "program": "dft", "qualified_as": {"net spin moment": "in its own antiferromagnetic order"}, "values": {"magnetic order": "antiferromagnetic", "net spin moment": 0.0, "spin moment of Cu": 0.54}, "volume_above_measured_percent": 4.7, "vCPU_hours": 10.0, "longest_run": "revPBE single point with band energies (72 atoms, 48 k-points, bands at 48 k-points, spin-polarised): 7.0 min on 16 vCPUs (AMD EPYC)"}, {"method": "RPBE", "program": "dft", "qualified_as": {"net spin moment": "in its own antiferromagnetic order"}, "values": {"magnetic order": "antiferromagnetic", "net spin moment": 0.0, "spin moment of Cu": 0.55}, "volume_above_measured_percent": 5.8, "vCPU_hours": 8.8, "longest_run": "RPBE single point with band energies (72 atoms, 48 k-points, bands at 50 k-points, spin-polarised): 6.3 min on 16 vCPUs (AMD EPYC)"}], "GGAs with dispersion forces": [{"method": "PBE+D3", "program": "dft", "qualified_as": {"net spin moment": "in its own antiferromagnetic order"}, "values": {"magnetic order": "antiferromagnetic", "net spin moment": 0.0, "spin moment of Cu": 0.54}, "volume_above_measured_percent": -0.3, "vCPU_hours": 8.6, "longest_run": "PBE+D3 single point with band energies (72 atoms, 48 k-points, bands at 47 k-points, spin-polarised): 6.9 min on 16 vCPUs (AMD EPYC)"}, {"method": "revPBE+D3", "program": "dft", "qualified_as": {"net spin moment": "in its own antiferromagnetic order"}, "values": {"magnetic order": "antiferromagnetic", "net spin moment": 0.0, "spin moment of Cu": 0.55}, "volume_above_measured_percent": -0.1, "vCPU_hours": 9.7, "longest_run": "revPBE+D3 single point (72 atoms, 48 k-points, spin-polarised): 6.3 min on 16 vCPUs (AMD EPYC)"}], "meta-GGAs": [{"method": "r²SCAN", "program": "dft", "qualified_as": {"net spin moment": "in its own antiferromagnetic order"}, "values": {"magnetic order": "antiferromagnetic", "net spin moment": 0.0, "spin moment of Cu": 0.63}, "volume_above_measured_percent": -0.7, "vCPU_hours": 4.9, "longest_run": "r²SCAN single point with band energies (72 atoms, 48 k-points, bands at 55 k-points, spin-polarised): 3.0 min on 16 vCPUs (AMD EPYC)"}, {"method": "r²SCAN+D3", "program": "dft", "qualified_as": {"net spin moment": "in its own antiferromagnetic order"}, "values": {"magnetic order": "antiferromagnetic", "net spin moment": 0.0, "spin moment of Cu": 0.63}, "volume_above_measured_percent": -1.8, "vCPU_hours": 6.1, "longest_run": "r²SCAN+D3 single point with band energies (72 atoms, 48 k-points, bands at 38 k-points, spin-polarised): 3.4 min on 16 vCPUs (Intel Xeon)"}, {"method": "r²SCAN+D4", "program": "dft", "qualified_as": {"net spin moment": "in its own antiferromagnetic order"}, "values": {"magnetic order": "antiferromagnetic", "net spin moment": 0.0, "spin moment of Cu": 0.63}, "volume_above_measured_percent": -1.4, "vCPU_hours": 6.1, "longest_run": "r²SCAN+D4 single point with band energies (72 atoms, 48 k-points, bands at 40 k-points, spin-polarised): 3.1 min on 16 vCPUs (AMD EPYC)"}, {"method": "r²SCAN+rVV10", "program": "dft", "qualified_as": {"net spin moment": "in its own antiferromagnetic order"}, "values": {"magnetic order": "antiferromagnetic", "net spin moment": 0.0, "spin moment of Cu": 0.63}, "volume_above_measured_percent": -1.9, "vCPU_hours": 6.5, "longest_run": "r²SCAN+rVV10 single point with band energies (72 atoms, 48 k-points, bands at 38 k-points, spin-polarised): 6.3 min on 16 vCPUs (AMD EPYC)"}], "functionals with a Hubbard U": [{"method": "r²SCAN+U", "program": "dft", "qualified_as": {"net spin moment": "in its own antiferromagnetic order"}, "values": {"magnetic order": "antiferromagnetic", "net spin moment": 0.0, "spin moment of Cu": 0.65}, "volume_above_measured_percent": -0.6, "vCPU_hours": 5.6, "longest_run": "r²SCAN+U single point with band energies (72 atoms, 48 k-points, bands at 56 k-points, spin-polarised): 3.9 min on 16 vCPUs (AMD EPYC)"}], "hybrid functionals": [{"method": "B3LYP", "program": "dft", "qualified_as": {"magnetic order": "its energy against the other sort of order wasn't established", "net spin moment": "in its own antiferromagnetic order"}, "values": {"magnetic order": "antiferromagnetic", "net spin moment": 0.0, "spin moment of Cu": 0.67}, "volume_above_measured_percent": 3.1, "vCPU_hours": 49, "longest_run": "B3LYP relaxation (72 atoms, 3 k-points, spin-polarised, 9 steps): 40 min on 32 vCPUs (Intel Xeon)"}, {"method": "HSE06", "program": "dft", "qualified_as": {"magnetic order": "its energy against the other sort of order wasn't established", "net spin moment": "in its own antiferromagnetic order"}, "values": {"magnetic order": "antiferromagnetic", "net spin moment": 0.0, "spin moment of Cu": 0.71}, "volume_above_measured_percent": -0.6, "vCPU_hours": 42, "longest_run": "HSE06 single point with band energies (72 atoms, 4 k-points, bands at 3 k-points, spin-polarised): 22 min on 32 vCPUs (Intel Xeon)"}, {"method": "HSE06+D3", "program": "dft", "qualified_as": {"magnetic order": "its energy against the other sort of order wasn't established", "net spin moment": "in its own antiferromagnetic order"}, "values": {"magnetic order": "antiferromagnetic", "net spin moment": 0.0, "spin moment of Cu": 0.71}, "volume_above_measured_percent": -3.8, "vCPU_hours": 53, "longest_run": "HSE06 single point with band energies (72 atoms, 4 k-points, bands at 3 k-points, spin-polarised): 37 min on 32 vCPUs (Intel Xeon)"}, {"method": "HSEsol", "program": "dft", "qualified_as": {"magnetic order": "its energy against the other sort of order wasn't established", "net spin moment": "in its own antiferromagnetic order"}, "values": {"magnetic order": "antiferromagnetic", "net spin moment": 0.0, "spin moment of Cu": 0.7}, "volume_above_measured_percent": -3.7, "vCPU_hours": 45, "longest_run": "HSEsol relaxation (36 atoms, 6 k-points, spin-polarised, 7 steps): 28 min on 16 vCPUs (Intel Xeon)"}, {"method": "PBE0", "program": "dft", "qualified_as": {"magnetic order": "its energy against the other sort of order wasn't established", "net spin moment": "in its own antiferromagnetic order"}, "values": {"magnetic order": "antiferromagnetic", "net spin moment": 0.0, "spin moment of Cu": 0.71}, "volume_above_measured_percent": -0.6, "vCPU_hours": 36, "longest_run": "PBE0 single point with band energies (72 atoms, 4 k-points, bands at 3 k-points, spin-polarised): 20 min on 32 vCPUs (AMD EPYC)"}, {"method": "r²SCAN0", "program": "dft", "qualified_as": {"magnetic order": "its energy against the other sort of order wasn't established", "net spin moment": "in its own antiferromagnetic order"}, "values": {"magnetic order": "antiferromagnetic", "net spin moment": 0.0, "spin moment of Cu": 0.75}, "volume_above_measured_percent": -2.0, "vCPU_hours": 39, "longest_run": "r²SCAN0 relaxation (72 atoms, 3 k-points, spin-polarised, 6 steps): 21 min on 32 vCPUs (AMD EPYC)"}, {"method": "r²SCANh", "program": "dft", "qualified_as": {"magnetic order": "its energy against the other sort of order wasn't established", "net spin moment": "in its own antiferromagnetic order"}, "values": {"magnetic order": "antiferromagnetic", "net spin moment": 0.0, "spin moment of Cu": 0.68}, "volume_above_measured_percent": -1.3, "vCPU_hours": 38, "longest_run": "r²SCANh relaxation (72 atoms, 3 k-points, spin-polarised, 5 steps): 23 min on 32 vCPUs (Intel Xeon)"}]}}